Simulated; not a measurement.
{"formula": "Cs2TlCa2F7", "space_group": "I4/mmm", "property": "relaxed structure and formation energy", "method": {"name": "r²SCAN", "program": "our DFT code", "known_error": "On oxides and halides in our tests, it missed measured formation enthalpies by 0.07 eV per atom and volumes by 1% on average. Its competing phases and elements may have used any of our builds. Put on one zero, their energies agreed within 0.13 meV per atom in nine of ten, but about one magnetic run in fifty ended in another state."}, "notes": ["A learned potential took the relaxation's first steps, and DFT finished it. No distortion of lower symmetry was looked for, except any that an order of spins or orbitals brings, so the crystal may be unstable against one.", "The values with spin–orbit coupling rest on a further run, with no atom moved. All the others leave it out. In our tests on six compounds, our DFT code and VASP differed by 0.01 eV per atom on average in the coupling's effect on the formation energy.", "The hull is built from a list of measured and predicted phases of these elements, in the same method. Most of those were relaxed by a learned potential and then loosely by DFT, which in a few left the potential's cell as it was.", "Without spin–orbit coupling, which lowers free atoms of Tl, Pb, Bi and Po, the cohesive energy is too high.", "A label such as F1 counts that element's sites, in the structure's order.", "The formation energy is relative to bcc Cs, hcp Tl, fcc Ca and F₂ molecules.", "Our list of phases has no other structure of this formula, so none was compared.", "Without spin–orbit coupling, the gap in r²SCAN of a halide of Tl or Pb is typically about 10% too narrow.", "With spin–orbit coupling a gap in r²SCAN is usually too narrow, so it needn't be nearer the real one than the gap without."], "structure": {"cell": {"a": 4.47, "c": 23.73}, "sites": [["Cs", "4e", 0, 0, 0.1863], ["Tl", "2a", 0, 0, 0], ["Ca", "4e", 0, 0, 0.4064], ["F", "2b", 0, 0, 0.5], ["F", "4e", 0, 0, 0.3115], ["F", "8g", 0, 0.5, 0.0922]], "relaxed_in": "r²SCAN", "before_relaxation": {"source": "a calculated one from the Alexandria database", "space_group": "I4/mmm", "cell": {"a": 4.527, "c": 23.992}, "sites": [["Cs", "4e", 0, 0, 0.1875], ["Tl", "2a", 0, 0, 0], ["Ca", "4e", 0, 0, 0.4056], ["F", "2b", 0, 0, 0.5], ["F", "4e", 0, 0, 0.3115], ["F", "8g", 0, 0.5, 0.0911]]}}, "values": {"formation_energy_eV_per_atom": -3.395, "energy_above_hull_meV_per_atom": 36, "cohesive_energy_eV_per_atom": 4.54, "band_gap_eV": 5.6, "gap_is_direct": true, "least_direct_gap_eV": 5.6, "density_g_per_cm3": 4.79, "volume_Å3_per_atom": 19.76, "magnetic_order": "none", "formation_energy_with_spin_orbit_eV_per_atom": -3.378, "band_gap_with_spin_orbit_eV": 5.22, "least_direct_gap_with_spin_orbit_eV": 5.22, "dimensions_of_bonding": 3, "is_polar": false, "nearest_neighbours_Å": {"Ca–F": 2.22, "Cs–F": 2.97, "Tl–F": 3.13}, "neighbours": {"Cs": "9 F (1 at 2.97 and 8 at 3.16 Å)", "Tl": "12 F (8 at 3.13 and 4 at 3.16 Å) [TlF₁₂ cuboctahedron]", "Ca": "6 F (1 at 2.22, 4 at 2.24 and 1 at 2.25 Å) [CaF₆ octahedron]", "F1": "2 Ca at 2.22 Å (180° apart) and 4 Tl at 3.16 Å", "F2": "1 Ca at 2.25 Å and 5 Cs (1 at 2.97 and 4 at 3.16 Å)", "F3": "2 Ca at 2.24 Å (178° apart), 2 Tl at 3.13 Å and 2 Cs at 3.16 Å"}, "shortest_distances_of_other_pairs_Å": {"Cs–Ca": 3.85, "Tl–Ca": 3.86}, "lowest_mixture_of_other_formulas": [{"formula": "CsCaF3", "space_group": "Pm-3m", "share_of_atoms": 0.833, "formation_energy_eV_per_atom": -3.74, "structure_is_from": "the Materials Project"}, {"formula": "TlF", "space_group": "Pbcm", "share_of_atoms": 0.167, "formation_energy_eV_per_atom": -1.882, "structure_is_from": "the Materials Project"}], "energy_above_that_mixture_meV_per_atom": 36}, "notes_on_the_results": {"notes": ["Through its 12 F, Tl shares faces with 4 Tl and 8 Ca, and corners with 4 Tl. Through its 6 F, Ca shares faces with 4 Tl, and corners with 5 Ca (Ca–F–Ca 178 to 180°). That count leaves out Cs.", "No moments survive from a start with parallel spins.", "The band gap is direct, at the zone-boundary point k = (0.5, 0, 0.5). Here k is in the reciprocal axes of the conventional cell."]}, "run_times": {"relaxation_and_ground_state": ["The learned potential PET-MAD, first guess at the structure, which DFT may not use (12 atoms): 15 s on 4 vCPUs (AMD EPYC).", "Our DFT code, r²SCAN single point, 2 runs (12 atoms): 7 s (25 k-points) and 17 s (49 k-points, spin-polarised) on 4 vCPUs (Intel Xeon).", "Our DFT code, r²SCAN relaxation (12 atoms, 49 k-points, 5 steps): 17 s on 4 vCPUs (Intel Xeon).", "Our DFT code, r²SCAN relaxation (12 atoms, 243 k-points, 2 steps): 7 s on 16 vCPUs (Intel Xeon).", "Our DFT code, r²SCAN single point with band energies, 3 runs (12 atoms, 49 k-points): from 18 s (bands at 50 k-points) to 18 s (bands at 33 k-points) on 4 vCPUs (Intel Xeon), summing to 54 s.", "Our DFT code, r²SCAN+SOC single point with band energies (12 atoms, 25 k-points, bands at 8 k-points): 24 s on 4 vCPUs (Intel Xeon).", "Our DFT code, r²SCAN+SOC single point with band energies (12 atoms, 25 k-points, with a search for the band edges over many further k-points): 13 s on 16 vCPUs (Intel Xeon).", "Together these used 14 vCPU-minutes."]}}